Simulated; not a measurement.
{"formula": "Al5C3N", "space_group": "P6_3mc", "property": "infrared spectrum", "method": {"name": "r²SCAN, from the harmonic vibrations at Γ and the Born charges", "program": "dft", "known_error": "In our tests of r²SCAN on 200 measured infrared and Raman lines of 41 crystals, half of the frequencies were within 1.6% and nine in ten within 7%, soft ones worst, but no intensity was compared with a measurement."}, "notes": ["By symmetry, the optical modes are 9E2, seen in Raman spectra alone; 8A1 + 8E1, seen in both Raman and infrared spectra; and 9B1, seen in neither.", "The lines are at their harmonic, transverse frequencies. Stability away from Γ wasn't calculated. Only some are described one by one, mostly the strongest. Intensities are areas, averaged over directions and for a mole of the formula as it's written. A relative one has the largest as 100, and is null where symmetry forbids the line. Brackets give the direction of the field that is absorbed. Only the main shares of the kinetic energy are given. A line with no motion named may still stretch bonds.", "The remaining notes are on the crystal's structure and ground state.", "A real form can lie above another if it is made at high pressure or temperature. DFT can also misrank two forms, as r²SCAN puts rutile above anatase, and hcp Co above bcc.", "The gap in r²SCAN is typically 20 to 30% too narrow, by our tests."], "caution": "The crystal's structure or ground state is in some doubt; see the notes after the results.", "structure": {"cell": {"a": 3.289, "c": 21.682}, "sites": [["Al", "2a", 0, 0, 0], ["Al", "2a", 0, 0, 0.1883], ["Al", "2b", "1/3", "2/3", 0.0846], ["Al", "2b", "1/3", "2/3", 0.3028], ["Al", "2b", "1/3", "2/3", 0.8946], ["C", "2a", 0, 0, 0.0985], ["C", "2a", 0, 0, 0.3455], ["C", "2b", "1/3", "2/3", 0.9817], ["N", "2b", "1/3", "2/3", 0.218]], "relaxed_in": "r²SCAN", "starting_structure": "a measured one from the Crystallography Open Database"}, "values": {"infrared_active_lines": 16, "strongest_line_cm-1": 473, "its_intensity_km_per_mol": 4544, "total_intensity_km_per_mol": 12669, "highest_polar_longitudinal_frequency_cm-1": 898, "lines": [{"frequency_cm-1": 85, "symmetry": "E2", "relative_intensity": null, "raman_active": true, "kinetic_energy": "Al 72%, C 23%"}, {"frequency_cm-1": 280, "symmetry": "A1 (∥ c)", "relative_intensity": 9, "raman_active": true, "kinetic_energy": "Al 76%, C 20%"}, {"frequency_cm-1": 473, "symmetry": "E1 (⊥ c)", "relative_intensity": 100, "raman_active": true, "kinetic_energy": "C 45%, N 28%, Al 27%", "motion": "stretches Al–C"}, {"frequency_cm-1": 590, "symmetry": "A1 (∥ c)", "relative_intensity": 40, "raman_active": true, "kinetic_energy": "C 68%, Al 32%", "motion": "stretches Al–C"}, {"frequency_cm-1": 719, "symmetry": "A1 (∥ c)", "relative_intensity": 51, "raman_active": true, "kinetic_energy": "C 47%, N 35%, Al 17%", "motion": "stretches Al–C"}, {"frequency_cm-1": 753, "symmetry": "E1 (⊥ c)", "relative_intensity": 29, "raman_active": true, "kinetic_energy": "C 70%, Al 30%", "motion": "stretches Al–C"}, {"frequency_cm-1": 797, "symmetry": "E1 (⊥ c)", "relative_intensity": 43, "raman_active": true, "kinetic_energy": "C 71%, Al 29%", "motion": "stretches Al–C"}, {"frequency_cm-1": 893, "symmetry": "B1", "relative_intensity": null, "raman_active": false, "kinetic_energy": "C 70%, Al 26%", "motion": "stretches Al–C"}], "all_absorbing_lines_cm-1": [148, 183, 279, 280, 287, 328, 418, 473, 478, 549, 590, 719, 753, 797, 833, 892], "their_relative_intensities": [1, 0, 2, 9, 2, 0, 1, 100, 1, 0, 40, 51, 29, 43, 0, 0]}, "ground_state": {"method": "r²SCAN", "program": "dft", "energy_above_hull_meV_per_atom": 54, "magnetic_order": "none"}, "notes_on_the_results": {"notes": ["The Born charges, as means over directions and each element's atoms, are 2.49 for Al, −3.12 for C and −3.06 for N.", "The remaining notes are on the crystal's structure and ground state.", "Another structure of this formula, one from the Materials Project in space group P6_3/mmc, lies 8 meV per atom below the crystal."]}, "run_times": {"this_property": ["r²SCAN DFPT Γ-point phonons, permittivity and Born charges with their ground state (18 atoms, 128 k-points, 128-point k-mesh for the field's response in a reduced basis): 75 s on 16 vCPUs (AMD EPYC)."]}}